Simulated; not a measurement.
{"formula": "Pt7Zn", "space_group": "Fm-3m", "property": "optical response and colour of a metal", "method": {"name": "r²SCAN", "program": "dft", "known_error": "In our tests on 21 metals, its reflectance near 633 nm missed the measured one by 4 percentage points in the median, but by 19 to 28 in copper, TiN and AuAl₂, and in an earlier test by 38 in VN."}, "notes": ["The spectrum is that of independent particles, without local fields or spin–orbit coupling. The free electrons' damping isn't calculated, but taken as 0.1 eV. The transitions between bands are smeared by 0.1 eV, and their lifetimes, which would smooth peaks and dips, are left out.", "A reflectance is a flat surface's at normal incidence, and the colour is that of its mirror reflection in daylight. They and ε are means over polarisations. The film is free-standing and has that mean ε, and the sunlight is AM1.5G. The sphere is far smaller than the wavelength, and a value for a range is a mean over photon energy.", "The lowest plasmon is taken as the first energy at which ε₁ rises through zero with an ε₂ under 2, or under 5 if that zero is sharp."], "values": {"unscreened_plasma_energy_of_free_electrons_eV": 7.31, "lowest_plasmon_eV": null, "interband_onset_eV": null, "reflectance_percent": {"450 nm": 65, "550 nm": 73, "633 nm": 78, "650 nm": 79}, "permittivity_at_633_nm": {"ε1": -21, "ε2": 16}, "interband_ε2": {"0.5 eV": 95, "0.75 eV": 54, "1 eV": 47, "1.25 eV": 36, "1.5 eV": 25, "2 eV": 15, "3 eV": 9.6, "5 eV": 4.9}, "plasmonic_quality_−ε1/ε2_at_633_nm": 1.3, "colour_CIELAB": {"L*": 88, "a*": 2, "b*": 7, "C*": 7}, "sunlight_absorbed_by_an_opaque_piece_percent": 22, "daylight_through_a_10_nm_film_percent": 25, "absorption_of_a_small_sphere_in_water_um2_per_um3": {"400 to 700 nm": 16, "700 to 1350 nm": 2.0}, "mean_interband_ε2_from_800_to_2500_nm": 47}, "structure": {"cell": {"a": 7.836}, "sites": [["Pt", "4a", 0, 0, 0], ["Pt", "24d", 0, 0.25, 0.25], ["Zn", "4b", 0.5, 0.5, 0.5]], "relaxed_in": "r²SCAN", "starting_structure": "a calculated one from the Open Quantum Materials Database"}, "ground_state": {"method": "r²SCAN", "program": "dft", "energy_above_hull_meV_per_atom": 0, "magnetic_order": "none"}, "notes_on_the_results": {"notes": ["The mean ε₁ first rises through zero at 5.86 eV, but with an ε₂ of 4.4 that is too damped to count as a plasmon. With such a loss a zero counts only if its width is under a fifth of its energy, and this one's width is 4.97 eV. The mean ε has no plasmon up to 24 eV.", "Up to 8 eV, the mean ε₂ of the transitions between bands has a local peak of 5.9 at 7.1 eV. It is already over 1 at 0.3 eV, the lowest energy that is looked at, so no onset is given.", "The absorption of a small sphere of it in water has no strong, clear peak between 0.5 and 5 eV, but rises to 100 μm² per μm³ by 5 eV. The sphere's plasmon needs ε₁ near −3.5 and a small ε₂."]}, "run_times": {"this_property": ["r²SCAN single point with independent-particle optics (8 atoms, 8×8×8 k-mesh, 145 bands, k·p interpolation between the k-points): 63 s on 4 vCPUs (AMD EPYC)."]}}